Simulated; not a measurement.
{"material": "amorphous Ca₂Ta₂O₇ on 4H-SiC", "family": "amorphous insulators on GaN and silicon carbide", "design": {"channel": "4H-SiC", "host": "Ta", "guest": "Ca", "share": 0.5, "nitrogen": 0}, "what": "one cell of amorphous Ca₂Ta₂O₇", "formula": "Ca18Ta18O63", "method": "Quenched from the melt with the learned potential PET-MAD, which also gave the vibrations, and relaxed with its cell in r²SCAN (our DFT code). The gap with vibrations is from one snapshot, so its difference from the gap at rest is noisy. A gap is at Γ. It passes over one filled level for every 20 anions, and up to as many empty ones that are spread over fewer than ten atoms. The optical permittivity is from r²SCAN in VASP.", "check_against_measurements": {"summary": "Barriers for holes were compared with 18 photoemission values from three groups, mostly of simple oxides on GaN. A change of insulator within one group's values was 0.63 eV off, against 1.03 eV for predicting no change, but among the metal oxides alone it was hardly better than predicting no change. Barriers for electrons failed the same check (1.6 eV off, no better than no change), and oxynitrides, the interface's own dipole and the other properties are unchecked.", "properties": {"barrier for holes": {"bar": "missed, with an error in a change of 0.63 eV, where 0.5 was allowed and predicting no change gives 1.03", "least_change_taken_as_resolved": "0.65 eV"}}, "failed": {"barrier for electrons": "an error in a change of 1.63 eV, against a bar of 0.50 and 1.60 for predicting no change"}}, "known_limit": "Against 12 measured cases on GaN and SiC, ten of this method's conduction edges were within about 0.8 eV, as often high as low. MgO's was about 3 eV too low, and that of an oxide of Al and Ti 1.5 eV too high. So a change in the barrier for electrons between insulators was no better than predicting none.", "caveats": ["By our own rule, a cell is partly crystallised if its cations' strongest Bragg peak is over half a perfect crystal's. Glassy ones have 0.15 to 0.4 of it, and some lie between.", "The hybrid's gaps of these glasses can miss those of real films by about 2 eV either way. Silica's is 9.9 eV against a measured 8.9 (Afanas'ev and Stesmans, 2000), and MgO's barriers on GaN are 2.3 eV for holes and 0.1 for electrons, against a measured 1.2 and 2.8 (Supardan and colleagues, 2019)."], "quench_ps": 14.1, "partly_crystallised": false, "density_g_cm3": 5.506, "optical_permittivity_zz": 3.32, "gap_ev": {"r2scan": 4.236, "hse06": 5.302, "dielectric_dependent_pbe0": 6.552, "dielectric_dependent_pbe0_with_vibrations": 6.435}, "cations": {"Ca": {"anions_around": 6.056, "median_bond_angstrom": 2.367}, "Ta": {"anions_around": 5.222, "median_bond_angstrom": 1.913}}, "largest_force_left_ev_angstrom": 0.044, "structure_from_learned_potential": {"lattice_angstrom": [[11.466, 0.0, 0.0], [0.0, 11.466, 0.0], [0.0, 0.0, 11.466]], "sites_fractional": [["Ca", 0.9583, 0.3049, 0.7966], ["Ca", 0.2523, 0.3533, 0.8604], ["Ca", 0.0343, 0.6911, 0.5771], ["Ta", 0.3415, 0.1074, 0.6604], ["Ta", 0.1131, 0.6037, 0.0783], ["O", 0.226, 0.6101, 0.6021], ["O", 0.4982, 0.6453, 0.413], ["Ca", 0.5578, 0.5326, 0.2574], ["O", 0.1084, 0.4169, 0.7322], ["O", 0.1346, 0.2964, 0.512], ["O", 0.3755, 0.948, 0.6393], ["O", 0.6914, 0.1871, 0.3577], ["O", 0.2974, 0.4483, 0.4412], ["Ca", 0.77, 0.2093, 0.551], ["O", 0.8039, 0.0362, 0.8341], ["O", 0.5385, 0.3747, 0.6149], ["O", 0.3332, 0.3933, 0.6545], ["O", 0.915, 0.3117, 0.1799], ["Ta", 0.4807, 0.488, 0.7285], ["O", 0.0989, 0.2629, 0.9396], ["Ta", 0.5682, 0.2463, 0.2729], ["O", 0.4063, 0.7716, 0.8902], ["Ca", 0.4628, 0.1593, 0.977], ["O", 0.8201, 0.5644, 0.1255], ["Ta", 0.3019, 0.3727, 0.171], ["O", 0.6456, 0.2269, 0.9548], ["Ta", 0.1698, 0.4567, 0.5881], ["Ta", 0.7877, 0.5067, 0.7319], ["O", 0.9895, 0.969, 0.5068], ["O", 0.3902, 0.4958, 0.8607], ["O", 0.4901, 0.8257, 0.1289], ["O", 0.7825, 0.7344, 0.9081], ["O", 0.5262, 0.1104, 0.6358], ["O", 0.5375, 0.3746, 0.3923], ["O", 0.0422, 0.0894, 0.1371], ["Ta", 0.728, 0.6739, 0.0546], ["Ta", 0.4133, 0.349, 0.5012], ["O", 0.8864, 0.8414, 0.7023], ["O", 0.7222, 0.9998, 0.5864], ["O", 0.0021, 0.8856, 0.9218], ["Ta", 0.9655, 0.7521, 0.835], ["O", 0.2093, 0.4802, 0.0363], ["O", 0.6206, 0.3573, 0.1725], ["O", 0.3608, 0.1934, 0.5102], ["Ca", 0.706, 0.8777, 0.7917], ["Ca", 0.2928, 0.6383, 0.3912], ["Ta", 0.5542, 0.9677, 0.5647], ["O", 0.3796, 0.2748, 0.2816], ["Ca", 0.3462, 0.0755, 0.3194], ["O", 0.0464, 0.51, 0.4928], ["O", 0.4569, 0.6265, 0.6475], ["Ca", 0.3918, 0.6168, 0.0196], ["O", 0.5136, 0.1137, 0.1922], ["O", 0.6267, 0.5157, 0.7956], ["O", 0.8356, 0.4423, 0.8729], ["O", 0.1075, 0.7582, 0.7565], ["O", 0.8046, 0.9554, 0.355], ["Ta", 0.0576, 0.1538, 0.5215], ["Ta", 0.8362, 0.8951, 0.4973], ["Ta", 0.4516, 0.892, 0.99], ["O", 0.7484, 0.0406, 0.1174], ["O", 0.3302, 0.9957, 0.0104], ["O", 0.8826, 0.2098, 0.9829], ["O", 0.1676, 0.7837, 0.4502], ["O", 0.7011, 0.593, 0.5877], ["Ca", 0.3081, 0.76, 0.713], ["Ta", 0.751, 0.1068, 0.9701], ["Ca", 0.8628, 0.1144, 0.2622], ["O", 0.1765, 0.0929, 0.6511], ["O", 0.0023, 0.6412, 0.9651], ["O", 0.581, 0.9811, 0.9342], ["O", 0.9109, 0.6143, 0.7257], ["O", 0.1585, 0.0729, 0.4053], ["O", 0.3658, 0.5207, 0.2086], ["O", 0.7378, 0.7801, 0.1734], ["O", 0.952, 0.164, 0.6516], ["O", 0.0587, 0.5792, 0.2292], ["O", 0.8221, 0.3763, 0.6469], ["Ca", 0.0188, 0.3866, 0.3423], ["Ca", 0.9023, 0.7099, 0.2682], ["Ca", 0.9883, 0.0034, 0.7567], ["Ta", 0.0306, 0.2378, 0.085], ["O", 0.2465, 0.9194, 0.2604], ["O", 0.9379, 0.2082, 0.421], ["O", 0.8885, 0.7471, 0.4577], ["O", 0.6632, 0.8193, 0.4681], ["O", 0.1468, 0.3144, 0.1951], ["O", 0.5592, 0.8221, 0.6584], ["Ca", 0.1413, 0.9189, 0.0783], ["Ca", 0.6266, 0.9338, 0.2473], ["O", 0.2164, 0.7249, 0.0775], ["Ca", 0.7699, 0.3798, 0.0456], ["O", 0.3635, 0.3123, 0.0395], ["Ta", 0.5868, 0.6927, 0.5423], ["Ta", 0.122, 0.9102, 0.3616], ["O", 0.0181, 0.865, 0.2467], ["O", 0.4995, 0.984, 0.4149], ["O", 0.3567, 0.1765, 0.8037], ["O", 0.5844, 0.5997, 0.0644]]}, "structure_after_r2scan": {"lattice_angstrom": [[11.312, -0.233, -0.172], [-0.233, 11.952, -0.045], [-0.172, -0.045, 11.13]], "sites_fractional": [["Ca", 0.9565, 0.3053, 0.7945], ["Ca", 0.2528, 0.3531, 0.8631], ["Ca", 0.0369, 0.6793, 0.5748], ["Ta", 0.3516, 0.1195, 0.6632], ["Ta", 0.12, 0.6083, 0.0792], ["O", 0.2243, 0.605, 0.5959], ["O", 0.4903, 0.6478, 0.4062], ["Ca", 0.5659, 0.5379, 0.2556], ["O", 0.1072, 0.4211, 0.7349], ["O", 0.1321, 0.296, 0.5135], ["O", 0.3796, 0.9627, 0.6484], ["O", 0.6889, 0.2035, 0.3612], ["O", 0.2846, 0.4511, 0.4276], ["Ca", 0.7655, 0.2013, 0.5571], ["O", 0.8012, 0.0247, 0.8354], ["O", 0.5311, 0.3764, 0.6104], ["O", 0.3282, 0.3981, 0.6456], ["O", 0.9072, 0.2995, 0.1794], ["Ta", 0.4818, 0.4863, 0.7265], ["O", 0.0976, 0.2579, 0.9383], ["Ta", 0.5656, 0.2645, 0.2752], ["O", 0.4045, 0.7751, 0.88], ["Ca", 0.4527, 0.1612, 0.9907], ["O", 0.8209, 0.5551, 0.1301], ["Ta", 0.2953, 0.3805, 0.1765], ["O", 0.6397, 0.217, 0.951], ["Ta", 0.1647, 0.456, 0.5857], ["Ta", 0.7897, 0.5015, 0.7278], ["O", 0.9971, 0.9712, 0.5219], ["O", 0.3954, 0.4899, 0.8636], ["O", 0.4949, 0.8313, 0.123], ["O", 0.783, 0.7304, 0.8996], ["O", 0.5372, 0.1164, 0.6311], ["O", 0.5395, 0.3914, 0.3902], ["O", 0.041, 0.0893, 0.1378], ["Ta", 0.7387, 0.6636, 0.0495], ["Ta", 0.4033, 0.3548, 0.487], ["O", 0.8837, 0.8405, 0.698], ["O", 0.7183, 0.9834, 0.5935], ["O", 0.0075, 0.885, 0.9199], ["Ta", 0.9668, 0.7536, 0.8332], ["O", 0.203, 0.4826, 0.036], ["O", 0.6185, 0.3664, 0.1667], ["O", 0.364, 0.1995, 0.5102], ["Ca", 0.7032, 0.8688, 0.7883], ["Ca", 0.2788, 0.6363, 0.3785], ["Ta", 0.5473, 0.9718, 0.5689], ["O", 0.3743, 0.2866, 0.2972], ["Ca", 0.3489, 0.0823, 0.3216], ["O", 0.0346, 0.5021, 0.4896], ["O", 0.4607, 0.6231, 0.6526], ["Ca", 0.395, 0.6217, 0.0111], ["O", 0.499, 0.1378, 0.1938], ["O", 0.6335, 0.5054, 0.8008], ["O", 0.846, 0.4417, 0.8722], ["O", 0.1096, 0.754, 0.7558], ["O", 0.8075, 0.9643, 0.3665], ["Ta", 0.0597, 0.1517, 0.5257], ["Ta", 0.8408, 0.8895, 0.5058], ["Ta", 0.4479, 0.8939, 0.9826], ["O", 0.7362, 0.0341, 0.1169], ["O", 0.3269, 0.9908, 0.0067], ["O", 0.8751, 0.2008, 0.9769], ["O", 0.1815, 0.7929, 0.4676], ["O", 0.6951, 0.5921, 0.5895], ["Ca", 0.3094, 0.7633, 0.6932], ["Ta", 0.736, 0.0961, 0.9652], ["Ca", 0.85, 0.1161, 0.2628], ["O", 0.1845, 0.1037, 0.6573], ["O", 0.9969, 0.6558, 0.9771], ["O", 0.5773, 0.9831, 0.9234], ["O", 0.9107, 0.6151, 0.724], ["O", 0.1576, 0.0736, 0.4085], ["O", 0.371, 0.5229, 0.2033], ["O", 0.7535, 0.7688, 0.1699], ["O", 0.9526, 0.1617, 0.6577], ["O", 0.086, 0.5965, 0.2405], ["O", 0.8192, 0.3747, 0.641], ["Ca", 0.0084, 0.3696, 0.3478], ["Ca", 0.9158, 0.6994, 0.2696], ["Ca", 0.9867, 0.0056, 0.7621], ["Ta", 0.0235, 0.23, 0.0828], ["O", 0.2489, 0.9256, 0.2717], ["O", 0.9351, 0.1989, 0.424], ["O", 0.9057, 0.7575, 0.4546], ["O", 0.6803, 0.7998, 0.4597], ["O", 0.1384, 0.3188, 0.197], ["O", 0.5467, 0.8209, 0.6447], ["Ca", 0.1402, 0.9187, 0.0851], ["Ca", 0.6389, 0.9068, 0.2549], ["O", 0.2289, 0.7236, 0.0735], ["Ca", 0.7679, 0.3692, 0.0388], ["O", 0.3543, 0.3112, 0.0493], ["Ta", 0.5849, 0.6917, 0.5387], ["Ta", 0.1252, 0.9108, 0.3758], ["O", 0.0246, 0.8594, 0.2518], ["O", 0.5051, 0.9781, 0.41], ["O", 0.369, 0.1937, 0.8065], ["O", 0.5864, 0.6067, 0.0613]]}, "run_times": ["r²SCAN and HSE06 on the channel's crystal in our DFT code (8 atoms): 8 s on 16 vCPUs (Intel Xeon).", "melt, quench and vibrations of the glass with PET-MAD, 6 runs (99 atoms): 1,443 to 1,589 s each on 4 vCPUs (AMD EPYC).", "r²SCAN relaxation of the glass in our DFT code, 6 runs (99 atoms): 167 to 569 s each on 16 vCPUs (AMD EPYC, Intel Xeon).", "levels of the glass in our DFT code, once with HSE06 and twice with dielectric-dependent PBE0, 6 runs (99 atoms): 236 to 443 s each on 16 vCPUs (AMD EPYC, Intel Xeon).", "melt and quench of the insulator on the channel with PET-MAD, 10 runs (279 atoms): 1,014 to 1,461 s each on 16 vCPUs (AMD EPYC).", "r²SCAN relaxation of the stack in our DFT code, 10 runs (375 atoms): 269 to 430 s each on 16 vCPUs (AMD EPYC, Intel Xeon)."]}